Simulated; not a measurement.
{"formula": "Na5V2N5", "space_group": "C2/m", "property": "orbital make-up of the electronic states", "method": {"name": "r²SCAN, with Löwdin's projections of the states", "program": "our DFT code", "known_error": "In our tests on 61 crystals, our DFT code and VASP agreed within 0.05 eV on a centre and 1 point on a share nine times in ten, but another choice of orbitals often changes a share by 10 to 60% of itself, and typically moves a centre by 0.1 eV, or by 0.3 for an early metal's d and 0.7 for a metal's p."}, "notes": ["Our DFT code projects the states on free atoms' orbitals, made orthogonal by Löwdin's method, and our own script averages over energy, so counts and shares are approximate.", "A shell's centre is the mean energy of the middle 80% of its filled states, over all its element's atoms, and its marks are the means around their 10% and 90% points. Its count includes its share of the bonds, so a formally empty shell has one too.", "What a shell has below the lowest energy that is counted, as in the 2s bands of N, O and F, is left out, so its count can be short.", "Energies are from the valence-band top, and states are counted down to −12 eV. A shell may have gaps between its marks, so its centre is a mean and needn't be a level. Weight in a distant band can pull a mark far out, and the centre too.", "The shares of the highest filled and the lowest empty state are means over any states that are degenerate with them. Those within 0.3 eV can differ, since a flatter band nearby can outweigh that state.", "The rest of the states lies in shells that aren't named, such as most elements' outer s, or in no orbital, as between the atoms. Most metals' empty p shells aren't projected on, so their neighbours' counts and shares take in part of that weight.", "The remaining notes are on the crystal's structure and ground state.", "The gap in r²SCAN is typically 20 to 30% too narrow, by our tests."], "structure": {"cell": {"a": 11.066, "b": 3.188, "c": 8.768, "beta": 105.04}, "sites": [["Na", "2a", 0, 0, 0], ["Na", "4i", 0.166, 0, 0.586], ["Na", "4i", 0.2662, 0, 0.8748], ["V", "4i", 0.467, 0, 0.6964], ["N", "2d", 0, 0.5, 0.5], ["N", "4i", 0.1248, 0, 0.2904], ["N", "4i", 0.4002, 0, 0.154]], "relaxed_in": "r²SCAN", "starting_structure": "a calculated one from the Alexandria database"}, "values": {"filled_shells": {"V 3d": {"electrons_per_atom": 3.2, "centre_eV": -2.79, "lower_mark_eV": -3.6, "upper_mark_eV": -1.2}, "N 2p": {"electrons_per_atom": 4.3, "centre_eV": -2.11, "lower_mark_eV": -3.5, "upper_mark_eV": -0.5}}, "shares_within_0.3_eV_of_the_valence_band_top_percent": {"N 2p": 94, "V 3d": 2, "the rest": 4}, "shares_within_0.3_eV_of_the_conduction_band_bottom_percent": {"V 3d": 76, "N 2p": 15, "the rest": 9}, "shares_of_the_highest_filled_state_percent": {"N 2p": 95, "V 3d": 3, "the rest": 2}, "shares_of_the_lowest_empty_state_percent": {"V 3d": 71, "N 2p": 17, "the rest": 12}}, "ground_state": {"method": "r²SCAN", "program": "our DFT code", "energy_above_hull_meV_per_atom": 0, "magnetic_order": "none"}, "run_times": {"this_property": ["Our DFT code, r²SCAN single point with density of states (12 atoms, 192 k-points, 2,268-point k-mesh for the density of states): 16 s on 16 vCPUs (AMD EPYC)."]}}